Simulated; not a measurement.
{"formula": "K3Sr2PaTe6", "space_group": "C2/m", "property": "effective masses", "method": {"name": "r²SCAN+rVV10 without spin–orbit coupling or phonons, as the bare bands' conductivity masses, averaged over each edge's carriers at 300 K", "program": "The DFT code and BoltzTraP2 26.3.1"}, "notes": ["A carrier's mass is the harmonic mean over directions.", "The distance to the next band is the least at one k-point, among the states within 0.1 eV of the edge.", "A density-of-states mass gives the effective density of states at 300 K, and can lie under the conductivity mass where a band isn't parabolic.", "Values are capped at 50 mₑ. A heavier mass is only rough, and the interpolation's noise can make it far too light.", "In reality an actinide's 5f bands are much changed by spin–orbit coupling and by correlation, which are left out, so the figures for any edge that is made of them are only a rough guide.", "Coordinates of k are in the reciprocal axes of the conventional cell.", "The remaining notes are on the crystal's structure and ground state.", "Few compounds of Pa have been made, so a missing competing phase is likelier than usual.", "The gap in r²SCAN+rVV10 is typically 20 to 30% too narrow, by our tests.", "With spin–orbit coupling a gap in r²SCAN+rVV10 is usually too narrow, so it needn't be nearer the real one than the gap without."], "caution": "Some of these results are doubtful; see the notes after them.", "structure": {"cell": {"a": 8.086, "b": 13.989, "c": 8.477, "beta": 108.59}, "sites": [["K", "2a", 0, 0, 0], ["K", "4g", 0, 0.3254, 0], ["Sr", "4h", 0, 0.1656, 0.5], ["Pa", "2d", 0, 0.5, 0.5], ["Te", "4i", 0.2688, 0, 0.7195], ["Te", "8j", 0.2259, 0.3463, 0.7176]], "relaxed_in": "r²SCAN+rVV10", "starting_structure": "a calculated one from the Alexandria database"}, "values": {"electron_mass_mₑ": "over 50", "electron_masses_by_direction_mₑ": {"at 3° from a": "over 50", "along b": "over 50", "at 3° from the normal to the ab plane": "over 50"}, "electron_density_of_states_mass_mₑ": 24, "effective_density_of_conduction_states_at_300_K_per_cm3": 2.9e+21, "conduction_bottom_at": "zone-boundary point k = (0, 1, 0.5)", "distance_to_the_next_conduction_band_eV": 0.12, "hole_mass_mₑ": 2.8, "hole_masses_by_direction_mₑ": {"normal to the bc plane": 1.8, "along b": 2.7, "along c": 6.9}, "hole_density_of_states_mass_mₑ": 6.8, "effective_density_of_valence_states_at_300_K_per_cm3": 4.4e+20, "valence_top_at": "zone-boundary point k = (0, 1, 0.5)", "distance_to_the_next_valence_band_eV": 0.0}, "ground_state": {"method": "r²SCAN+rVV10", "program": "dft", "energy_above_hull_meV_per_atom": 0, "magnetic_order": "none"}, "notes_on_the_results": {"notes": ["Electrons, whose edge lies at the zone-boundary point k = (0, 1, 0.5): 180 mₑ at 3° from a, 190 along b and 760 at 3° from the normal to the ab plane, with a harmonic mean of 250. Their density-of-states mass, with all bands and valleys, is 23.6 mₑ. At the edge's own wavevector, the next band lies 0.22 eV higher. Among the states within 0.1 eV of the edge, that vertical distance falls to about 0.12 eV.", "With spin–orbit coupling the valence top is at Γ, so the holes' masses may differ from these."], "on_the_method": {"known_error": "We have no test on bands as narrow as its electrons', whose masses depend strongly on the functional, and whose real carriers often hop as small polarons."}}, "run_times": {"this_property": ["r²SCAN+rVV10 single point with band energies, 6 runs (12 atoms, 3×3×3 k-mesh): from 9 s (bands at 39 k-points) to 28 s (bands at 267 k-points) on 16 vCPUs, summing to 1.9 min.", "r²SCAN+rVV10 single point with band energies (12 atoms, 3×3×3 k-mesh, bands at 1 k-point): 12 s on 4 vCPUs (AMD EPYC).", "BoltzTraP2, band interpolation and Boltzmann transport (12 atoms, 13 bands, 599 irreducible k-points): 32 s on 4 vCPUs (AMD EPYC).", "Together these used 33 vCPU-minutes."]}}